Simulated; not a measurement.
{"formula": "Cd2ZnTe3", "space_group": "Cc", "property": "point defect", "of": {"defect": "Zn vacancy"}, "method": {"name": "HSE06 supercell at one k-point, with the atoms held where r²SCAN+rVV10 left them after a search in PBEsol, and corrected for its size", "program": "VASP 6.6.1, with our DFT code for the band gap and the permittivities, and pydefect 0.10.1 for the correction", "known_error": "This sort of defect wasn't checked systematically, but donors' levels deeper than 0.1 eV were 0.3 eV from measured ones on average, and anion vacancies' 0.5 eV."}, "notes": ["Charges from +4 to −2 were calculated, in a supercell of 48 atoms whose images lie 11.9 Å apart. There, at one mean-value k-point, away from Γ, VASP relaxed 31 defect structures with PBEsol, and then, with r²SCAN+rVV10, the best at each charge that the defect held. A relaxation stops, often at its first step in the second functional, once it is predicted to gain under 4 meV more in the first or 8 meV in the second, and that gain is counted. One that runs out of steps may have up to 50 meV left. The size correction (after Kumagai and Oba) uses a static permittivity of 10.5 to 10.6 by axis.", "The remaining notes are on the crystal's structure and ground state.", "The gap in r²SCAN+rVV10 is typically 20 to 30% too narrow, by our tests.", "With spin–orbit coupling a gap in r²SCAN+rVV10 is usually too narrow, so it needn't be nearer the real one than the gap without."], "caution": "Some of these results are doubtful; see the notes after them.", "structure": {"cell": {"a": 7.791, "b": 13.542, "c": 7.771, "beta": 109.16}, "sites": [["Cd", "4a", 0, 0.0845, 0], ["Cd", "4a", 0.0022, 0.2542, 0.4994], ["Zn", "4a", 0.0006, 0.4203, 0.9987], ["Te", "4a", 0.1166, 0.4253, 0.3602], ["Te", "4a", 0.1208, 0.2601, 0.8823], ["Te", "4a", 0.1423, 0.0843, 0.3832]], "relaxed_in": "r²SCAN+rVV10", "starting_structure": "a calculated one from the Alexandria database"}, "values": {"host_band_gap_eV": 1.76, "stable_charges": [2, 0, -2], "further_charges_may_be_stable": true, "transition_levels": [{"charges": "+2/0", "above_valence_band_eV": 0.09, "below_conduction_band_eV": 1.67}, {"charges": "0/-2", "above_valence_band_eV": 0.45, "below_conduction_band_eV": 1.32}]}, "ground_state": {"method": "r²SCAN+rVV10", "program": "our DFT code", "energy_above_hull_meV_per_atom": 4, "magnetic_order": "none"}, "notes_on_the_results": {"notes": ["VASP then ran HSE06 on four of the defect's structures and on the perfect cell, with the atoms held. Those are the states that were stable in r²SCAN or might become so, and the hybrid hasn't tested any other charge. The valence-band top is the perfect cell's highest level, moved by r²SCAN's step from its k-point to the true top, and the gap of 1.8 eV is HSE06's by our DFT code. These values leave out spin–orbit coupling, which narrows the ground state's gap by 0.26 eV.", "As the Fermi level rises through the gap, the defect's charge goes from +2 to 0, then −2. (+2/0) lies 0.09 eV above the valence-band top and 1.67 eV below the conduction-band bottom. It takes more than one electron at once, and there the charge +1 lies at most 0.09 eV higher (which is what a free hole adds to the charge of 0), so the size of any negative U isn't known. (0/−2) lies 0.45 eV above the valence-band top and 1.32 eV below the conduction-band bottom. It takes more than one electron at once (negative U), and there the charge −1 lies 0.23 eV higher by a hydrogen-like estimate.", "Counting from the valence-band top, the study from r²SCAN+rVV10's energies, in the same gap, has (0/−2) at 0.35 eV.", "At a charge of −2, its 4 nearest Te (at first 2.64 Å away) move about 0.2 Å inwards. At a charge of 0, one Te atom nearby moves 1.0 Å towards the site, and then has 2 Cd at 2.88 Å and 1 Te at 2.90 Å. At a charge of +2, one Te atom nearby moves 3.1 Å, into the empty site, and then has 3 Te at 2.92 to 2.95 Å.", "At a charge of 0 or above, the vacancy's holes can bond the anions around it in many ways. So further starting structures brought those anions together, or moved one towards the empty site. The most promising new structures, if any, were also relaxed in r²SCAN+rVV10, and count where it finds them clearly lower. A still lower one isn't ruled out. That near the valence-band top, and at so high a charge, (+2/0) may not lie in the gap at all, given the error of the correction for the cell's size.", "At a charge of +2 it has in effect become Te on Zn's site beside a vacancy of Te. No barrier to that change was calculated, so a plain vacancy may persist, with other levels. Only the nearest neighbours are listed, so longer bonds may be left out."]}, "run_times": {"this_property": ["Our DFT code, r²SCAN single point, 2 runs (12 atoms): 16 s (3×3×3 k-mesh) and 49 s (108 k-points) on 4 vCPUs (AMD EPYC).", "Our DFT code, r²SCAN single point with band energies (12 atoms, 3×3×3 k-mesh, bands at 80 k-points): 20 s on 16 vCPUs (AMD EPYC).", "Our DFT code, r²SCAN single point with band energies, 2 runs (12 atoms): 19 s (3×3×3 k-mesh, bands at 5 k-points) and 30 s (60 k-points, bands at 4 k-points) on 4 vCPUs.", "Our DFT code, HSE06 single point (12 atoms, 36 k-points): 2.8 min on 16 vCPUs (AMD EPYC).", "Our DFT code, r²SCAN DFPT Γ-point phonons, permittivity and Born charges with their ground state (12 atoms, 4×4×4 k-mesh, 6×6×6 k-mesh for the density and further k-points of its own for the field's response): 3.5 min on 16 vCPUs (AMD EPYC).", "pydefect, finite-size charge corrections, 26 runs: 2 to 3 s each on 4 vCPUs (AMD EPYC), summing to 62 s.", "Its runs, timed or not, include those on the perfect crystal, and the semilocal search for the defect's structures."]}}